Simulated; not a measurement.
{"property": "hyperfine couplings of a paramagnetic defect, as ESR and ENDOR would see them", "host": "α-quartz SiO₂", "formula": "SiO2", "defect": "an interstitial Ag", "symbol": "Ag_i", "charge": 2, "spin_S": "1/2", "method": "Every coupling is calculated by DFT, and not measured, in the plane-wave PAW program VASP 6.6.1 (a patched build), with the tensors as in Szász, Hornos, Marsman and Gali (Phys. Rev. B 88, 075202). Each is under its method's name: the screened hybrid HSE06; DD-PBE0, an unscreened hybrid with a share of 1/ε∞ = 0.417 of exact exchange (with ε∞ from r²SCAN in our DFT code); the meta-GGA r²SCAN; or the GGA PBEsol. With less exact exchange a trapped carrier tends to spread further. The cell has 144 sites, on r²SCAN's lattice from our DFT code, with the Γ point alone, a cutoff of 400 eV and the PAW files Ag_sv_GW, O and Si_GW. The starting structure and the spin came from an earlier search over sites, shapes and spins, in r²SCAN and HSE06 in our DFT code. HSE06 relaxed it at that spin, aiming at forces under 0.05 eV/Å. Each method was then made self-consistent at that one structure and spin, from HSE06's orbitals. The contact term includes VASP's perturbative term for the core's polarisation at Ag and O, which VASP finds with a GGA's potential in every method. It leaves out the frozen core's polarisation at Si. The calculation is scalar-relativistic, with no spin–orbit coupling, and so has no g shift and no orbital term. It has no vibrations either. Nuclear spins, moments and abundances are from EasySpin's table, after Stone (IAEA INDC(NDS)-0658 and 0650).", "lab_check": "For transition-metal guests' own nuclei, the method missed its check against 28 measured couplings: HSE06's median error in a coupling's size was 39%, with 8 within 30%. DD-PBE0's was 39%, r²SCAN's 51% and PBEsol's 48%. Even the 16 d³ and d⁵ ions of V to Fe, which have little orbital moment, were all too small in size in HSE06, by 30 to 57%. The 5 d⁷ and d⁸ ions of Co, Ni and Cu, whose orbital term is left out, were all too large, by 15 to 216%. For nuclei other than transition-metal guests' own, the method passed its check against 73 measured couplings of 45 centres: HSE06's median error in a coupling's size was 7%, with 65 within 30%. DD-PBE0's was 7%, r²SCAN's 10% and PBEsol's 19%. HSE06's median error in 16 measured quadrupole couplings' sizes was 8%, and 58 of 71 centres had the point group of their source's model. Signs weren't checked, and many of the measured values were read from abstracts or from others' tables. Another 8 measured centres have no finished calculation.", "known_error": "In tests in HSE06 on a few centres, the largest coupling of the atom with the most spin changed by up to 7% in a cell twice as large (5 centres, in SiC, AlN, Si₃N₄ and HfO₂), by up to 3% with a higher cutoff and finer grids (9 centres), and by under 1% when relaxed further (10). In the first two of those tests, weaker couplings changed by up to 11% and 6%. All of those were at the Γ point. For five more centres in smaller cells of InGaZnO₄, In₂O₃ and ZnO, three of them at a mean-value point, the higher cutoff and finer grids changed none by over 4%. In narrower gaps the spin reaches further, and the errors are larger: for Se⁺ in Si, in PBEsol, 512 sites on a mesh changed the nearest Si's coupling by about 20%, and a weaker one by over a factor of two. Each PAW file was tested on a few small radicals or free ions, against all-electron X2C in PySCF in the same functional, with the coupling's operator by our own code. Each isotope below has VASP's error in a for the worst test with s-like spin, and for the worst with pure p or d spin, whose a comes from polarisation alone, where there was such a test. Those errors are percentages of the all-electron HSE06 value, and a positive one lies on the side away from zero. With p or d spin, much of r²SCAN's and PBEsol's difference from HSE06 in a is this error in the core's treatment, so b and the atoms' spins compare the functionals more fairly. The field gradients weren't tested in that way. Quadrupole couplings of B, Zn, Ga, Ge and In may be somewhat off. Searching 47 defects again, with three times the random moves, found a state that was over 0.1 eV lower at 5 of their 154 stable charges (3%), all in oxides.", "definitions": "Couplings are for H = S·A·I, with the state's whole spin S, and include the sign of the isotope's magnetic moment. The isotropic part a is the contact term. The axial part b is half of the dipolar principal value of largest size, so an axial tensor has a + 2b along its axis and a − b across it. At g = 2, 28.0 MHz splits a line by 1 mT. Vzz is the electric field gradient's principal value of largest size, and η is |Vxx − Vyy|/|Vzz|. In the methods other than HSE06, b and Vzz are from the principal values whose axes lie nearest to HSE06's. An atom's spin is the net spin, in electrons, of all the space that is nearer to it than to any other atom, so a vacancy's is shared among its neighbours. The parts by angular momentum are those within its PAW sphere, which misses much of a diffuse orbital and can take in some of a neighbour's. Places are in Å from the defect's middle. They and the axes are in the Cartesian frame of the primitive cell below. A small v is a vacancy.", "notes": ["Spin lies in the d shell of Ag. Except in high-spin d⁵ and octahedral d³, the missing orbital term can change its couplings by up to a factor of three, or even their sign."], "structure_in_HSE06": {"in_words": "One Ag lies between the sites, with 6 O at 2.06 to 2.50 Å.", "atoms_as_element_x_y_z_spin": ["Ag 0.00 0.00 0.00 0.55", "O -1.78 -1.01 0.25 0.13", "O 1.76 1.03 -0.25 0.13"]}, "spin_on_all_atoms_by_element": {"HSE06": {"Ag": 0.55, "O": 0.46, "Si": -0.01}, "DD-PBE0": {"Ag": 0.62, "O": 0.39, "Si": -0.01}, "r²SCAN": {"Ag": 0.47, "O": 0.54, "Si": -0.01}, "PBEsol": {"Ag": 0.42, "O": 0.58, "Si": 0.0}}, "isotopes": {"¹⁰⁷Ag": {"I": "1/2", "γ/2π_MHz/T": -1.731, "natural_abundance_percent": 51.839, "tests_on_radicals": {"with pure d spin": {"all_electron_a_in_HSE06_MHz": 108, "VASP's_error_percent": {"HSE06": 2}}, "with s-like spin": {"all_electron_a_in_HSE06_MHz": -1759, "VASP's_error_percent": {"HSE06": 1, "r²SCAN": 1, "PBEsol": 0}}, "VASP's_error_in_b_in_HSE06_percent": 1}}, "¹⁷O": {"I": "5/2", "γ/2π_MHz/T": -5.774, "Q_barn": -0.0256, "natural_abundance_percent": 0.038, "tests_on_radicals": {"with s-like spin": {"all_electron_a_in_HSE06_MHz": -275, "VASP's_error_percent": {"HSE06": 3, "r²SCAN": 15, "PBEsol": 6}}, "with pure p spin": {"all_electron_a_in_HSE06_MHz": -58.8, "VASP's_error_percent": {"HSE06": 5, "r²SCAN": 69, "PBEsol": 19}}, "VASP's_error_in_b_in_HSE06_percent": 2}}, "²⁹Si": {"I": "1/2", "γ/2π_MHz/T": -8.465, "natural_abundance_percent": 4.6832, "tests_on_radicals": {"with s-like spin": {"all_electron_a_in_HSE06_MHz": -416, "VASP's_error_percent": {"HSE06": 1, "r²SCAN": -5, "PBEsol": 2}}, "with pure p spin": {"all_electron_a_in_HSE06_MHz": -145, "VASP's_error_percent": {"HSE06": 3, "r²SCAN": -15, "PBEsol": 8}}, "VASP's_error_in_b_in_HSE06_percent": -1}}}, "about_the_shells": "No symmetry was imposed on the runs. The approximate point group has those of the crystal's operations that keep the nearby atoms within 0.07 Å (0.2 Å in a flexible network, if its bonds match), and the main spins and their couplings within 15%, in HSE06 or on a mesh if one was run. Spins and tensors are averaged over it, since the supercell and its k-point often have less symmetry than the defect. Where they split like nuclei by more than that, the group found is too low. A shell is the nuclei of one element that lie about as far from the defect's middle and whose principal values match within about 5% of the largest, by symmetry or by chance. Its values are their mean, and its place, neighbours and axis are those of one of them. Only the defect's own atoms, those with the most spin and the most strongly coupled are given, and none that lies nearly as close to the defect's image in the next cell. The values are for one frozen structure, whose spin can be gathered on fewer atoms than ESR finds. A real centre that hops or tunnels between like distortions shows their average, and one on another of the host's sites may differ.", "approximate_point_group": "C2", "shells": [{"nucleus": "¹⁰⁷Ag", "count": 1, "role": "the defect's own and the one with the most spin in HSE06", "place_Å": "0.00 0.00 0.00", "neighbours": "6 O at 2.06 to 2.50 Å", "spin_on_each_atom": {"HSE06": 0.546, "DD-PBE0": 0.622, "r²SCAN": 0.473, "PBEsol": 0.425}, "spin_in_its_sphere_in_HSE06": {"s": 0.008, "p": -0.004, "d": 0.527}, "isotropic_a_MHz": {"HSE06": -17.7, "DD-PBE0": 5.28, "PBEsol": -50.5}, "core's_part_of_a_in_HSE06_MHz": 19.6, "axial_b_MHz": {"HSE06": -39.0, "DD-PBE0": -44.9, "r²SCAN": -33.4, "PBEsol": -28.8}, "principal_values_in_HSE06_MHz": [-95.7, 31.8, 10.6], "axis_of_b_in_HSE06": "0.85 0.49 -0.16"}, {"nucleus": "¹⁷O", "count": 2, "place_Å": "-1.78 -1.01 0.25", "from_the_nearest_atom_with_the_most_spin_Å": 2.06, "neighbours": "2 Si at 1.69 Å and 1 Ag at 2.06 Å", "spin_on_each_atom": {"HSE06": 0.129, "DD-PBE0": 0.12, "r²SCAN": 0.128, "PBEsol": 0.119}, "spin_in_its_sphere_in_HSE06": {"s": 0.006, "p": 0.111}, "isotropic_a_MHz": {"HSE06": -41.7, "DD-PBE0": -49.3, "r²SCAN": -42.0, "PBEsol": -27.6}, "core's_part_of_a_in_HSE06_MHz": 18.5, "axial_b_MHz": {"HSE06": -23.1, "DD-PBE0": -22.0, "r²SCAN": -22.6, "PBEsol": -20.2}, "principal_values_in_HSE06_MHz": [-87.8, -18.8, -18.6], "axis_of_b_in_HSE06": "0.86 0.49 -0.13", "quadrupole_coupling_eQVzz/h_MHz": {"HSE06": 6.22, "DD-PBE0": 6.15, "r²SCAN": 5.99, "PBEsol": 5.98}, "η_in_HSE06": 0.23}, {"nucleus": "¹⁷O", "count": 2, "place_Å": "-1.53 0.44 -1.81", "from_the_nearest_atom_with_the_most_spin_Å": 2.41, "neighbours": "2 Si at 1.64 to 1.66 Å and 1 Ag at 2.41 Å", "spin_on_each_atom": {"HSE06": 0.053, "DD-PBE0": 0.042, "r²SCAN": 0.06, "PBEsol": 0.063}, "spin_in_its_sphere_in_HSE06": {"s": 0.003, "p": 0.048}, "isotropic_a_MHz": {"HSE06": -19.3, "DD-PBE0": -20.6, "r²SCAN": -20.6, "PBEsol": -15.3}, "core's_part_of_a_in_HSE06_MHz": 7.85, "axial_b_MHz": {"HSE06": -9.95, "DD-PBE0": -8.41, "r²SCAN": -10.9, "PBEsol": -10.8}, "principal_values_in_HSE06_MHz": [-39.2, -9.39, -9.34], "axis_of_b_in_HSE06": "0.71 -0.14 0.69", "quadrupole_coupling_eQVzz/h_MHz": {"HSE06": -4.76, "DD-PBE0": -4.91, "r²SCAN": -4.53, "PBEsol": -4.46}, "η_in_HSE06": 0.88}, {"nucleus": "¹⁷O", "count": 2, "place_Å": "0.25 -1.98 1.50", "from_the_nearest_atom_with_the_most_spin_Å": 2.5, "neighbours": "2 Si at 1.63 to 1.66 Å and 1 Ag at 2.50 Å", "spin_on_each_atom": {"HSE06": 0.024, "DD-PBE0": 0.018, "r²SCAN": 0.029, "PBEsol": 0.032}, "spin_in_its_sphere_in_HSE06": {"s": 0.002, "p": 0.022}, "isotropic_a_MHz": {"HSE06": -14.7, "DD-PBE0": -14.5, "r²SCAN": -15.5, "PBEsol": -13.8}, "core's_part_of_a_in_HSE06_MHz": 3.42, "axial_b_MHz": {"HSE06": -4.69, "DD-PBE0": -3.92, "r²SCAN": -5.36, "PBEsol": -5.55}, "principal_values_in_HSE06_MHz": [-24.1, -10.1, -10.0], "axis_of_b_in_HSE06": "0.09 0.87 -0.49", "quadrupole_coupling_eQVzz/h_MHz": {"HSE06": -4.99, "DD-PBE0": -5.11, "r²SCAN": -4.73, "PBEsol": -4.66}, "η_in_HSE06": 0.83}, {"nucleus": "²⁹Si", "count": 2, "place_Å": "-2.72 -0.23 -0.91", "from_the_nearest_atom_with_the_most_spin_Å": 2.88, "neighbours": "4 O at 1.57 to 1.69 Å", "spin_on_each_atom": {"HSE06": -0.002, "DD-PBE0": -0.002, "r²SCAN": -0.003, "PBEsol": -0.002}, "spin_in_its_sphere_in_HSE06": {"s": -0.001, "p": -0.001, "d": -0.001}, "isotropic_a_MHz": {"HSE06": 6.79, "DD-PBE0": 6.57, "r²SCAN": 7.98, "PBEsol": 6.57}, "axial_b_MHz": {"HSE06": 0.35, "DD-PBE0": 0.35, "r²SCAN": 0.29, "PBEsol": 0.33}, "principal_values_in_HSE06_MHz": [7.49, 6.64, 6.23], "axis_of_b_in_HSE06": "-0.22 0.82 0.53"}, {"nucleus": "²⁹Si", "count": 2, "place_Å": "2.72 -0.17 -0.94", "from_the_nearest_atom_with_the_most_spin_Å": 2.89, "neighbours": "4 O at 1.58 to 1.69 Å", "spin_on_each_atom": {"HSE06": -0.001, "DD-PBE0": -0.001, "r²SCAN": -0.001, "PBEsol": 0.0}, "spin_in_its_sphere_in_HSE06": {"s": -0.001, "p": -0.001, "d": -0.001}, "isotropic_a_MHz": {"HSE06": 5.82, "DD-PBE0": 5.76, "r²SCAN": 6.49, "PBEsol": 5.11}, "axial_b_MHz": {"HSE06": 0.4, "DD-PBE0": 0.38, "r²SCAN": 0.38, "PBEsol": 0.41}, "principal_values_in_HSE06_MHz": [6.63, 5.63, 5.21], "axis_of_b_in_HSE06": "0.19 -0.57 0.80"}, {"nucleus": "¹⁷O", "count": 2, "place_Å": "-3.57 -1.31 -1.68", "from_the_nearest_atom_with_the_most_spin_Å": 4.16, "neighbours": "2 Si at 1.57 to 1.63 Å", "spin_on_each_atom": {"HSE06": 0.009, "DD-PBE0": 0.005, "r²SCAN": 0.015, "PBEsol": 0.018}, "spin_in_its_sphere_in_HSE06": {"p": 0.008}, "isotropic_a_MHz": {"HSE06": -0.69, "DD-PBE0": -0.59, "r²SCAN": -1.78, "PBEsol": -0.61}, "core's_part_of_a_in_HSE06_MHz": 1.34, "axial_b_MHz": {"HSE06": -1.63, "DD-PBE0": -1.0, "r²SCAN": -2.68, "PBEsol": -3.04}, "principal_values_in_HSE06_MHz": [-3.94, 1.08, 0.8], "axis_of_b_in_HSE06": "0.12 -0.53 0.84", "quadrupole_coupling_eQVzz/h_MHz": {"HSE06": -5.31, "DD-PBE0": -5.44, "r²SCAN": -5.01, "PBEsol": -4.97}, "η_in_HSE06": 0.12}, {"nucleus": "²⁹Si", "count": 2, "place_Å": "-1.06 1.82 2.61", "from_the_nearest_atom_with_the_most_spin_Å": 3.36, "neighbours": "4 O at 1.59 to 1.66 Å", "spin_on_each_atom": {"HSE06": 0.0, "DD-PBE0": 0.0, "r²SCAN": -0.001, "PBEsol": 0.0}, "isotropic_a_MHz": {"HSE06": 2.43, "DD-PBE0": 2.19, "r²SCAN": 2.95, "PBEsol": 2.43}, "axial_b_MHz": {"HSE06": -0.27, "DD-PBE0": -0.28, "r²SCAN": -0.25, "PBEsol": -0.24}, "principal_values_in_HSE06_MHz": [2.82, 2.57, 1.89], "axis_of_b_in_HSE06": "-0.43 0.50 0.75"}], "agreement_between_methods": {"about": "Each is against HSE06. The overlap is 1 − Σ|s − s′|/Σ(|s| + |s′|) over all atoms, and is 1 where their spins are the same. The counts and the mean are over the shells above that have a principal value of 5 MHz or more in HSE06, and the mean is of the changes' sizes, in the principal value whose axis lies nearest to that of HSE06's largest.", "DD-PBE0": {"overlap_of_the_atoms'_spins": 0.92, "shells_with_the_same_sign_of_a": "5 of 6", "same_strongest_shell": false, "mean_change_in_the_largest_principal_value_percent": 6}, "r²SCAN": {"overlap_of_the_atoms'_spins": 0.92, "shells_with_the_same_sign_of_a": "6 of 6", "same_strongest_shell": true, "mean_change_in_the_largest_principal_value_percent": 8}, "PBEsol": {"overlap_of_the_atoms'_spins": 0.86, "shells_with_the_same_sign_of_a": "6 of 6", "same_strongest_shell": true, "mean_change_in_the_largest_principal_value_percent": 10}}, "host_crystal": {"space_group": "P3_221", "primitive_cell_Å": ["4.9192 0.0000 0.0000", "-2.4596 4.2602 0.0000", "0.0000 0.0000 5.4160"], "supercell_matrix": [[-2, 1, 0], [-2, -3, 0], [2, 1, 2]], "nearest_image_Å": 13}, "run_times": ["a rough start in PBEsol or PBEsol+U, an HSE06 relaxation, and the couplings in HSE06 and then in the three other methods, in VASP (145 atoms): 4,481 s on 16 vCPUs (AMD EPYC)."]}